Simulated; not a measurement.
{"formula": "Zr3Pd4Bi2Sb2", "space_group": "I-42m", "property": "lattice thermal conductivity", "of": {"temperature_K": 300}, "method": {"name": "the phonons' Boltzmann equation with three-phonon, four-phonon and isotope scattering, and wave-like tunnelling between branches, on forces from r²SCAN", "program": "The DFT code, phono3py 4.13 and FourPhonon 1.3, with our own scripts for the force constants", "known_error": "In our test of r²SCAN near 300 K on 44 crystals that are bonded in three dimensions, it lay typically 13% above single crystals' measured values and 50% above polycrystals', and one in ten was off by a factor of 2."}, "notes": ["The crystal is taken as perfectly ordered, and any mixing of its elements on one kind of site, as in a solid solution, would usually lower the conductivity, and greatly if their masses differ widely.", "The conductivity is a mean over directions, for the perfect lattice as it is at 0 K, whether or not that survives to this temperature.", "The force constants were fitted to the forces in 126 randomly displaced supercells, with Born charges found by perturbation theory with r²SCAN.", "The strongest bonds set the cubic forces' share, which says little of a loosely held atom.", "The carriers' medians are weighted by the heat that each mode carries, and that of the free path needn't be the product of the other two. These medians follow whichever modes still carry the heat, so more scattering can raise them.", "Branches are counted from the lowest at each wavevector.", "The phonons' mesh has 810 wavevectors, and a listed mode's share of the heat is that of all its equivalent wavevectors together. The modes nearest Γ also stand for the longer waves that the mesh misses, so their shares, and those of the lowest frequencies, depend on the mesh.", "Tunnelling between branches is in the conductivity, and is left out of the shares of the heat and of the medians.", "Wavevectors q are in the reciprocal axes of the conventional cell.", "The vibrations are calculated without spin–orbit coupling, which can shift them with such heavy atoms."], "caution": "The crystal's structure or ground state is in some doubt; see the notes after the results.", "structure": {"cell": {"a": 6.44, "c": 12.498}, "sites": [["Zr", "2a", 0, 0, 0], ["Zr", "4d", 0, 0.5, 0.25], ["Pd", "8i", 0.2362, 0.2362, 0.1255], ["Bi", "4e", 0, 0, 0.2669], ["Sb", "4c", 0, 0.5, 0]], "relaxed_in": "r²SCAN", "starting_structure": "a calculated one from the Open Quantum Materials Database"}, "values": {"conductivity_W_per_m_K": 6.3, "conductivity_by_axis_W_per_m_K": {"a": 6.4, "b": 6.4, "c": 6.1}, "isotopically_pure_conductivity_W_per_m_K": 6.3, "conductivity_in_100_nm_grains_W_per_m_K": 3.0, "conductivity_by_axis_within_one_100_nm_grain_W_per_m_K": {"a": 3.2, "b": 3.2, "c": 2.8}, "frequency_below_which_heat_is_carried_in_100_nm_grains_cm-1": {"50%": 49, "90%": 108}, "percent_of_heat_by_the_lowest_three_branches_in_100_nm_grains": 71, "lattice_thermal_diffusivity_mm2_per_s": 3.7, "isochoric_heat_capacity_MJ_per_m3_K": 1.69, "heat_carriers": {"median_free_path_nm": 110, "median_speed_km_per_s": 2.0, "median_lifetime_ps": 42, "percent_of_heat_capacity_that_carries_half_the_heat": 0.72}, "frequency_below_which_heat_is_carried_cm-1": {"50%": 36, "90%": 80}, "percent_of_heat_by_frequency_cm-1": {"0 to 20": 18, "20 to 40": 39, "40 to 60": 26, "60 to 80": 7, "80 to 100": 4, "100 to 120": 2, "over 120": 4}, "percent_of_heat_by_branch": {"1": 31, "2": 28, "3": 26, "4": 2, "5": 1, "6": 2, "7 to 33": 9}, "modes_that_carry_the_most_heat": [{"branch": 3, "at": "q = (1/9, 0, 0)", "equivalent_wavevectors": 4, "frequency_cm-1": 24, "speed_km_per_s": 4.1, "lifetime_ps": 140, "percent_of_heat": 5.4}, {"branch": 3, "at": "q = (1/9, 0, 1/5)", "equivalent_wavevectors": 8, "frequency_cm-1": 33, "speed_km_per_s": 4.1, "lifetime_ps": 61, "percent_of_heat": 4.0}, {"branch": 1, "at": "q = (1/9, 0, 0)", "equivalent_wavevectors": 4, "frequency_cm-1": 13, "speed_km_per_s": 2.3, "lifetime_ps": 280, "percent_of_heat": 3.5}, {"branch": 1, "at": "q = (1/9, 0, 1/5)", "equivalent_wavevectors": 8, "frequency_cm-1": 15, "speed_km_per_s": 1.9, "lifetime_ps": 180, "percent_of_heat": 2.8}, {"branch": 3, "at": "q = (0, 0, 1/5)", "equivalent_wavevectors": 2, "frequency_cm-1": 22, "speed_km_per_s": 4.1, "lifetime_ps": 140, "percent_of_heat": 2.6}, {"branch": 2, "at": "q = (1/9, 0, 0)", "equivalent_wavevectors": 4, "frequency_cm-1": 14, "speed_km_per_s": 2.4, "lifetime_ps": 190, "percent_of_heat": 2.6}, {"branch": 2, "at": "q = (1/9, 0, 1/5)", "equivalent_wavevectors": 8, "frequency_cm-1": 19, "speed_km_per_s": 2.3, "lifetime_ps": 110, "percent_of_heat": 2.5}, {"branch": 3, "at": "q = (1/9, 1/9, 1/5)", "equivalent_wavevectors": 8, "frequency_cm-1": 42, "speed_km_per_s": 4.0, "lifetime_ps": 42, "percent_of_heat": 2.4}], "heat_capacity_weighted_anharmonic_linewidth_percent_of_frequency": 0.64, "cubic_forces_at_classical_thermal_displacements_percent_of_harmonic": 16, "four_phonon_percent_of_heat_carrying_phonons_scattering": 3, "tunnelling_percent_of_conductivity": 2}, "ground_state": {"method": "r²SCAN", "program": "dft", "energy_above_hull_meV_per_atom": 10, "magnetic_order": "none"}, "notes_on_the_results": {"notes": ["The conductivity would be 3% higher without four-phonon scattering, and unchanged in the relaxation-time approximation.", "Our own correction for the longest sound waves, which phono3py's mesh samples poorly, gives 14% of the conductivity.", "The grains' walls are taken to scatter every phonon. The conductivity in grains includes 0.10 W/(m K) of tunnelling, which was calculated again with the walls' scattering added to the modes' widths. The values by axis within one grain include tunnelling.", "By the fitted force constants, the lowest optical mode at Γ is 75 cm⁻¹, moving the atoms mostly along c, with 84% of its kinetic energy on Bi and 16% on Pd; and the lowest mode of the waves that double the cell, at q = (1/2, 0, 1/2), is 48 cm⁻¹, with 39% of its kinetic energy on Bi, 30% on Pd, 16% on Sb and 14% on Zr. A mode can be low because its atoms are heavy, so these shares needn't show which atom is held most loosely.", "A separate calculation of its harmonic spectrum, by frozen waves, found no imaginary mode at its own wavevectors.", "The remaining notes are on the crystal's structure and ground state.", "Without spin–orbit coupling, a narrow gap in r²SCAN of a compound of Sb, Te, Hg or Tl can be too wide as well as too narrow."]}, "run_times": {"this_property": ["Drawing of randomly displaced supercells: 1 s on 4 vCPUs (AMD EPYC).", "r²SCAN single point, 118 runs: from 8 s (33 atoms, 12 k-points) to 2.5 min (55 atoms, 16 k-points) on 16 vCPUs, summing to 53 min.", "r²SCAN single point, 12 runs (33 atoms, 9 k-points): 38 to 77 s each on 4 vCPUs (Intel Xeon), summing to 11 min.", "r²SCAN DFPT permittivity and Born charges with their ground state (11 atoms, 5×5×5 k-mesh, further k-points of its own for the field's response): 58 s on 16 vCPUs (Intel Xeon).", "phono3py and FourPhonon, phonon Boltzmann transport with three-phonon scattering and randomly sampled four-phonon processes, after a fit of force constants to given forces (11 atoms, 810 three-phonon q-points): 3.4 min on 16 vCPUs (AMD EPYC).", "Together these used 16 vCPU-hours."]}}